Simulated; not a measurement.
{"formula": "Ba4Pt2Cl", "space_group": "R-3m", "property": "plasma frequency and Fermi velocity", "method": {"name": "r²SCAN+rVV10", "program": "The DFT code and BoltzTraP2 26.3.1", "known_error": "In our tests on 28 metals, its plasma frequencies missed the measured ones by 13% in the median and were mostly too high, most of all in the magnets Fe and FeSn, at 1.7 and 2.6 times the measured."}, "notes": ["BoltzTraP2 interpolated the bands from 228 irreducible k-points. The sums over the Fermi surface are at 300 K, without spin–orbit coupling. The plasma frequency is Drude's, unscreened. All electrons are taken to have one mean free path λ, which isn't calculated. Correlations that make electrons heavier are left out."], "structure": {"cell": {"a": 4.498, "c": 45.415}, "sites": [["Ba", "6c", 0, 0, 0.1223], ["Ba", "6c", 0, 0, 0.2865], ["Pt", "6c", 0, 0, 0.4179], ["Cl", "3a", 0, 0, 0]], "relaxed_in": "r²SCAN+rVV10", "starting_structure": "a calculated one from the Alexandria database"}, "values": {"plasma_frequency_eV": 2.37, "rms_fermi_velocity_1e5_m_per_s": 4.25, "resistivity_times_mean_free_path_1e-16_ohm_m2": 38.2, "lowest_plasma_frequency_eV": 1.05, "highest_plasma_frequency_eV": 2.8, "resistivity_times_mean_free_path_along_best_axis_1e-16_ohm_m2": 27.9, "resistivity_times_mean_free_path_along_worst_axis_1e-16_ohm_m2": 143}, "ground_state": {"method": "r²SCAN+rVV10", "program": "dft", "energy_above_hull_meV_per_atom": 0, "magnetic_order": "none"}, "notes_on_the_results": {"notes": ["The plasma frequency is 2.80 eV in the ab plane and 1.05 along c, with a root mean square of 2.37. On their own k-mesh, these sums have 0.45 states per eV and atom at the Fermi level.", "The resistivity times λ is 27.9 × 10⁻¹⁶ Ω m² in the ab plane and 143 along c, with a harmonic mean of 38.2."]}, "run_times": {"this_property": ["r²SCAN+rVV10 single point with band energies (7 atoms, 196 k-points, bands at 33 k-points): 15 s on 4 vCPUs (Intel Xeon).", "r²SCAN+rVV10 single point with band energies, 4 runs (7 atoms, 196 k-points): from 5 s (bands at 104 k-points) to 18 s (bands at 228 k-points) on 16 vCPUs, summing to 57 s.", "BoltzTraP2, band interpolation and Boltzmann transport, 3 runs (7 atoms, 3 bands): from 3 s (33 irreducible k-points) to 4 s (228 irreducible k-points) on 4 vCPUs (AMD EPYC), summing to 10 s.", "Together these used 17 vCPU-minutes."]}}